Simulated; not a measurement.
{"what": "The passage of one Cd atom through monolayer 1H-TaS₂ with no defect.", "series": ["Metals through monolayer 1H-TaS₂ with no defect (the metal changes)", "Cd through openings in monolayer 1H-TaS₂ (the opening changes)", "Cd through sheets with no defect (the sheet changes)"], "method": "Plane-wave PAW DFT in our DFT code, with a smooth cutoff about 390 eV, Gaussian smearing of 0.1 eV, a dipole correction and a search for lower electronic states at each minimum and top. Structures, and every value that names no other method, are from rev-vdW-DF2 on a shifted 2×2 k-mesh, at its own lattice constant. The values of r²SCAN+rVV10, RPBE are single points at those structures, and not their own minima or saddles. RPBE has no dispersion. In our tests r²SCAN+rVV10 made cells of this sheet magnetic with no guest, which is probably false and makes that method's values noisy. Each value under energies includes the change that rev-vdW-DF2 gave on a shifted 4×4 k-mesh. The periodic cell is neutral, with one guest, and the sheet free-standing, with no substrate, metal film or field. Energies are static, with no zero-point or thermal terms, and with collinear spin and no spin–orbit coupling.", "search": "The learned potential PET-MAD-S 1.6 proposed the structures: it dropped the atom on up to ten spots of each face (or of one, where they're alike) and put it at 16 random places in the sheet, all within 2.5 Å of the cell's middle, and relaxed 9 ways through, of which 2 had their minima relaxed in DFT. The minima and tops given here were then relaxed in rev-vdW-DF2, with every atom free and the cell fixed, the tops by a climbing elastic band. The atom was also dropped on any of the usual sites that those lacked in rev-vdW-DF2 itself. The path is the lowest over all those hops, which may be joined through copies by symmetry. Hops that looked far lower than the highest weren't climbed. No path was tried on which the atom stays behind in place of one of the sheet's, so a lower route may exist. The landings and the path were chosen on the coarser k-mesh. In choosing the deepest minimum, one more within 0.15 eV of the lowest was also compared on the finer one.", "lab_check": "The barriers are unchecked, as we found no measured one for a metal's passage through a known opening. Against related measurements, mostly on supported sheets or bulk crystals, r²SCAN+rVV10 missed two of our marks. Taking a top under the free atom's energy plus 0.3 eV as passable, it gave 4 of 5 reported outcomes (3 of them inferred with DFT's help), but not the only one that was blocked, Au at bilayer silica. For K on graphene it gave a binding 46% (0.46 eV) stronger, and a height just over 7% lower, than those on graphite, against marks of 25% and 7%. It met our marks on 6 bond lengths in graphene's holes (1.2% off on average; 4 are EXAFS fits of N-doped carbon powders) and on adatoms' sites and magnetism (5 of 6 right, but not Co's site).", "known_errors": "The search can miss a lower path or minimum. A second one, with other random starts and twice the effort, moved 5 of 58 random cases' barriers by over 0.1 eV: one down by 0.4 eV (53%), and four up by 8 to 14%. Another learned potential led DFT to a barrier over 0.1 eV lower in 2 of 27 (by 4 to 5%), and to such a deeper minimum in 1 of 28 (by 7% of its binding). Cells about twice as large moved 10 barriers by 0.05 eV on average (1.5% of their mean, but 45% of the smallest), and their binding energies by up to 7%, though the cases that depend most on the k-mesh weren't among them. In 4 cases VASP, on the same structures, differed by up to 0.02 eV in the barrier (at most 8%) and up to 0.13 eV in the binding energy (29% of that one).", "definitions": "A minimum counts if the guest has pulled none of the sheet's atoms from its place, or else only where no other was found. A landing is the lowest such one that an atom dropped from that side relaxed into, which can lie within the sheet, or at which the proposed paths stopped at over 2.1 Å from the middle on that side, if the way from there has the same top. A barrier is the path's top over that landing, so it leaves out the energy to get away again afterwards. The binding energy is the free atom's and the empty sheet's, less that of the deepest minimum that counts, which needn't lie on the path. A height is over the sheet's middle plane, as that lies about the atom. The solid metal is hcp Cd.", "empty_sheet": {"cell": "Ta16S32", "unstrained_lattice_constant_A": 3.325, "faces_are_alike": true, "widest_straight_channel_radius_to_the_nuclei_A": 1.92, "cell_moment_muB": {"rev-vdW-DF2": 0.0, "r²SCAN+rVV10": 0.02, "RPBE": 0.05}, "work_function_of_the_upper_face_eV": 6.12}, "free_atom_moment_muB": {"rev-vdW-DF2": 0.0, "r²SCAN+rVV10": 0.0, "RPBE": 0.0}, "energies": {"barrier_from_above_eV": {"rev-vdW-DF2": 4.31, "r²SCAN+rVV10": 4.41, "RPBE": 4.45}, "binding_energy_eV": {"rev-vdW-DF2": 0.51, "r²SCAN+rVV10": 0.62, "RPBE": 0.01}, "top_over_the_free_atom_eV": {"rev-vdW-DF2": 3.79, "r²SCAN+rVV10": 3.79, "RPBE": 4.44}, "deepest_minimum_over_the_solid_metal_eV": {"rev-vdW-DF2": 0.33}, "top_over_the_solid_metal_eV": {"rev-vdW-DF2": 4.63}}, "agreement": {"barrier_from_above": "The 3 functionals span 0.14 eV (3% of rev-vdW-DF2's value), and agree on the sign.", "binding_energy": "The 3 functionals span 0.61 eV (120% of rev-vdW-DF2's value), and agree on the sign.", "top_over_the_free_atom": "The 3 functionals span 0.65 eV (17% of rev-vdW-DF2's value), and agree on the sign."}, "rates": {"about": "log₁₀ of the passages a second of an atom at the upper landing, by Arrhenius's law with an assumed, and not calculated, attempt frequency of 10¹³ per second. It leaves out getting away on the far side, and the atom's leaving by easier ways.", "at_100_C": {"rev-vdW-DF2": -45.2, "r²SCAN+rVV10": -46.6, "RPBE": -47.1, "spread_in_decades": 1.9}, "at_400_C": {"rev-vdW-DF2": -19.3, "r²SCAN+rVV10": -20.0, "RPBE": -20.3, "spread_in_decades": 1.0}}, "landing_from_above": {"height_A": 3.61, "nearest_neighbours_A": {"S": [2.81, 2.81, 2.82]}, "guest_hirshfeld_moment_muB": 0.0, "guest_bader_charge_e": 0.53, "largest_move_of_a_sheet_atom_A": 0.06, "cell_moment_muB": {"rev-vdW-DF2": 0.0, "r²SCAN+rVV10": 0.65, "RPBE": 0.32}, "work_function_of_the_upper_face_eV": 5.53}, "top_of_the_path": {"height_A": 0.66, "nearest_neighbours_A": {"S": [2.37, 2.43, 2.61], "Ta": [2.86, 3.08, 3.18]}, "guest_hirshfeld_moment_muB": 0.0, "guest_bader_charge_e": 0.62, "sheet_bonds_opened": ["S–Ta from 2.48 to 4.19 Å", "S–Ta from 2.48 to 4.87 Å", "S–Ta from 2.48 to 4.81 Å", "S–Ta from 2.47 to 4.73 Å"], "sheet_bonds_made": ["S–Ta from 5.31 to 2.58 Å", "S–Ta from 4.15 to 2.39 Å"], "largest_move_of_a_sheet_atom_A": 2.61, "cell_moment_muB": {"rev-vdW-DF2": 0.0, "r²SCAN+rVV10": 0.52, "RPBE": 0.0}, "work_function_of_the_upper_face_eV": 5.65, "energy_of_bending_the_sheet_alone_eV": 5.64}, "path": {"about": "From above to below, in rev-vdW-DF2, without the finer mesh. Energies count from the landing from above, and the images' include the smearing's entropy.", "steps": [{"minimum_eV": 0.0, "height_A": 3.61, "nearest_neighbours_A": {"S": [2.81, 2.81, 2.82]}}, {"hop": "climbed", "top_eV": 4.34, "images_height_A": [3.61, 3.23, 2.59, 2.45, 0.66, -1.04, -2.59, -3.16, -3.61], "images_eV": [0.0, 0.27, 3.2, 4.18, 4.36, 3.82, 2.93, 0.7, 0.01], "images_cell_moment_muB": [0, 0, 0, 0, 0, 0, 0, 0, 0]}, {"minimum_eV": 0.0, "height_A": -3.61, "nearest_neighbours_A": {"S": [2.81, 2.81, 2.82]}}], "higher_paths_tops_eV": [4.9]}, "structures": {"about": "Cartesian positions in Å, from rev-vdW-DF2, of the guest and of 24 of the sheet's atoms about its way.", "cell": [[13.302, 0.0, 0.0], [-6.651, 11.52, 0.0], [0.0, 0.0, 17.0]], "empty": ["Ta 0.00 1.92 0.00", "S 1.66 0.96 1.57", "S 1.66 0.96 -1.57", "Ta -1.66 4.79 0.00", "S 0.00 3.84 1.57", "S 0.00 3.84 -1.57", "Ta 1.66 -0.96 0.00", "S 3.32 -1.92 1.56", "S 3.32 -1.92 -1.56", "Ta 3.31 1.92 0.00", "Ta 1.65 4.79 0.00", "S 3.32 3.84 -1.56", "S -4.99 0.96 1.57", "S -4.99 0.96 -1.57", "S -3.33 -1.92 1.57", "S -3.33 -1.92 -1.57", "Ta -3.33 1.92 0.00", "S -1.66 0.96 1.57", "S -1.66 0.96 -1.57", "S -3.32 3.84 1.57", "S -3.32 3.84 -1.57", "Ta -1.67 -0.96 0.00", "S 0.00 -1.92 1.57", "S 0.00 -1.92 -1.57"], "landing_from_above": ["Cd -0.03 0.02 3.60", "Ta 0.02 1.97 -0.03", "S 1.66 0.96 1.55", "S 1.66 0.95 -1.56", "Ta -1.68 4.80 0.00", "S -0.01 3.84 1.57", "S -0.01 3.86 -1.58", "Ta 1.71 -0.98 -0.02", "S 3.32 -1.92 1.58", "S 3.33 -1.93 -1.57", "Ta 3.34 1.93 0.01", "Ta 1.67 4.78 0.00", "S 3.33 3.85 -1.57", "S -4.99 0.95 1.58", "S -4.99 0.95 -1.58", "S -3.33 -1.91 1.57", "S -3.35 -1.92 -1.57", "Ta -3.38 1.95 0.00", "S -1.66 0.96 1.52", "S -1.67 0.96 -1.54", "S -3.32 3.85 1.58", "S -3.32 3.85 -1.58", "Ta -1.69 -1.00 -0.02", "S 0.00 -1.91 1.55", "S 0.01 -1.92 -1.56"], "top_of_the_path": ["Cd -0.64 1.77 1.05", "Ta 2.19 1.99 1.42", "S 1.51 0.24 2.72", "S 1.65 1.10 -0.73", "Ta -1.60 4.82 -0.15", "S 0.49 3.82 1.68", "S 0.00 3.84 -1.64", "Ta 1.63 -1.08 0.50", "S 3.44 -2.04 1.72", "S 3.12 -1.82 -1.40", "Ta 3.74 2.30 -0.91", "Ta 1.66 4.96 -0.34", "S 3.33 4.21 -2.15", "S -5.34 0.94 1.52", "S -5.02 0.95 -1.64", "S -3.59 -2.10 1.55", "S -3.37 -1.83 -1.58", "Ta -3.57 1.87 0.11", "S -2.43 0.59 2.05", "S -1.72 0.97 -1.19", "S -3.27 3.86 1.50", "S -3.29 3.77 -1.57", "Ta -1.89 -1.03 0.21", "S -0.22 -2.07 1.76", "S 0.00 -1.72 -1.27"]}, "run_times": ["relaxation with rev-vdW-DF2 in our DFT code (3 atoms): 9 s on 8 vCPUs (AMD EPYC).", "starting structures, relaxed by the learned potential PET-MAD-S 1.6 (48 atoms): 29 s on 4 vCPUs (AMD EPYC).", "rev-vdW-DF2 relaxations in our DFT code, with searches for lower electronic states, 7 runs (48 to 49 atoms): 63 to 351 s each on 16 vCPUs (AMD EPYC, Intel Xeon).", "a search for resting places and paths, by the learned potential PET-MAD-S 1.6 (49 atoms): 533 s on 8 vCPUs (Intel Xeon).", "rev-vdW-DF2 climbing elastic band in our DFT code, with a search for lower electronic states at its top, 2 runs (49 atoms): 619 to 792 s each on 16 vCPUs (AMD EPYC, Intel Xeon).", "single points in our DFT code, with searches for lower electronic states, by rev-vdW-DF2, r²SCAN+rVV10, RPBE, 5 runs (1 to 49 atoms): 17 to 2,474 s each on 16 vCPUs (AMD EPYC, Intel Xeon Platinum 8488C).", "single points in our DFT code, with searches for lower electronic states, by rev-vdW-DF2 (48 atoms): 164 s on 16 vCPUs (AMD EPYC).", "rev-vdW-DF2 relaxation of the solid metal in our DFT code (2 atoms): 10 s on 8 vCPUs (AMD EPYC)."]}